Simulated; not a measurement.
{"formula": "CuMgRhO4", "space_group": "Imma", "property": "magnetic ordering temperature, exchange couplings and magnons", "method": {"name": "r²SCAN linear response, with a classical Monte Carlo", "program": "The DFT code and UppASD 6.0.2"}, "notes": ["These values belong to the calculated collinear order, which may well not be the real one, and another order would have others.", "The spins are turned slightly, with all the electrons free to relax, and the energy is mapped on E = −Σ J e·e over pairs of unit vectors, so a positive J favours parallel spins.", "The response leaves out the U with which the crystal was relaxed.", "The Curie–Weiss temperature is much rougher than an ordering temperature, and can have the wrong sign where couplings compete.", "A coupling's neighbours are the number of such pairs that an atom of its first site has, on average.", "An element's sites are numbered as they come in the structure.", "The remaining notes are on the crystal's structure and ground state.", "r²SCAN+U can choose the wrong magnetic order, or give one to a crystal that really has none."], "caution": "Some of these results are doubtful; see the notes after them.", "structure": {"cell": {"a": 5.758, "b": 6.008, "c": 8.899}, "sites": [["Cu", "4c", 0.25, 0.25, 0.25], ["Mg", "4e", 0, 0.25, 0.6538], ["Rh", "4a", 0, 0, 0], ["O", "8h", 0, 0.031, 0.2261], ["O", "8i", 0.2236, 0.25, 0.977]], "relaxed_in": "r²SCAN+U (U = 3 eV on Cu)", "starting_structure": "a calculated one from the Alexandria database"}, "values": {"curie_temperature_K": 72, "mean_field_temperature_K": 289, "curie_weiss_temperature_K": 193, "model_keeps_the_order": true, "magnon_bandwidth_meV": 361, "mean_spins_with_what_they_induce_μB": {"Cu": 0.79, "Rh": 0.79}, "chief_couplings": [{"pair": "Cu–Cu", "distance_Å": 2.88, "neighbours": 2, "spins": "parallel", "J_meV": 8.7}, {"pair": "Cu–Cu", "distance_Å": 5.76, "neighbours": 2, "spins": "parallel", "J_meV": 2.4}, {"pair": "Cu–Cu", "distance_Å": 6.09, "neighbours": 4, "spins": "parallel", "J_meV": 2.0}, {"pair": "Cu–Cu", "distance_Å": 6.09, "neighbours": 4, "spins": "parallel", "J_meV": -0.2}, {"pair": "Rh–Rh", "distance_Å": 3.0, "neighbours": 2, "spins": "parallel", "J_meV": 35.4}, {"pair": "Rh–Rh", "distance_Å": 6.01, "neighbours": 2, "spins": "parallel", "J_meV": 2.2}, {"pair": "Cu–Rh", "distance_Å": 3.05, "neighbours": 4, "spins": "opposed", "J_meV": 0.41}, {"pair": "Cu–Rh", "distance_Å": 5.08, "neighbours": 4, "spins": "opposed", "J_meV": -0.7}]}, "ground_state": {"method": "r²SCAN+U", "program": "dft", "energy_above_hull_meV_per_atom": 71, "magnetic_order": "ferrimagnetic"}, "notes_on_the_results": {"notes": ["An oxide or a halide without a gap is often a false metal, whose couplings can be far from the real crystal's.", "In this calculation it is a metal. The moment on O2 (0.13 μB) counts as induced, and not as a spin. Induced moments are by Hirshfeld's partitioning.", "All of one atom's couplings add up to: Cu +28.8, Rh +76.1 meV. In such a sum each counts as positive where it favours this order. The model fades them out between 12 and 24 Å, and each sum is of the faded ones, though the chief couplings are given whole. In the model, parallel spins lie 1.3 meV per spin above this order, with the structure held.", "In the model this order is stable against every small turn, so no spiral, canting or other order lies lower.", "Moments this small change their size as they turn, which the model leaves out, so the temperatures may be wrong by a factor of two or more.", "The magnons are from linear spin-wave theory without anisotropy, and long waves travel at 8.3 km/s in the fastest direction and 3.9 in the slowest. The higher magnons would be broadened by the electrons' spin flips. The model holds these small moments at a fixed size, so its magnons may be far off.", "The response is on a k-mesh of 600 points, with a smearing of 0.1 eV.", "A metal's distant couplings converge slowly. In our test on 142 metals of up to 16 atoms, by the force theorem, a k-mesh 1.5 times as fine, with the couplings faded out by 36 Å, changed the mean-field temperature by a median 1%. It changed those stiffnesses and magnon speeds that we would give as values by a median 3%, and one in ten by over 14%, and it reversed the order's stability against small turns in 9 of the metals.", "The remaining notes are on the crystal's structure and ground state.", "The crystal comes out as a metal with its U, which suits insulators: a U favours moments, and an order of charges or orbitals that would open a gap can be missed.", "The ground state leaves out spin–orbit coupling, which is strong on Rh, and can change or remove the moments, and with them the order and any gap."]}, "run_times": {"this_property": ["r²SCAN single point (14 atoms, 5×5×5 k-mesh, spin-polarised, light settings): 19 s on 4 vCPUs (AMD EPYC).", "r²SCAN single point with exchange couplings (14 atoms, 600 k-points, spin-polarised): 14 min on 8 vCPUs (Intel Xeon).", "UppASD, classical Heisenberg Monte Carlo temperature scan with the model's ground state and spin waves (4 spins and 2,988 couplings per cell, supercells of some thousands of spins): 7.2 min on 2 vCPUs (AMD EPYC).", "Together these used 2.1 vCPU-hours."]}}